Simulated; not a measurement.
{"material": "amorphous Zr₆₂Ti₃₈", "nominal_atomic_percent": {"Ti": 38.0, "Zr": 62.0}, "how_its_cells_were_made": "The learned potential PET-MAD-S 1.6 cooled 6 melts of about 100 atoms (starting temperature 1600 to 1800 K) at 43 to 130 K/ps, with its pressure corrected to DFT's, to 45% of their starting temperature, and then to 300 K in a few ps. VASP, in r²SCAN at one k-point, without spin, then relaxed each glass's atoms and volume at 0 K. So fast a quench leaves more disorder than a real glass has, and the composition may really crystallise or unmix.", "cells": 3, "density": {"method": "The volume that VASP's r²SCAN gave after the learned potential's quench.", "known_error": "Against 31 measured amorphous metals it was 3% high on average, and its root-mean-square error in a change was 9%.", "g_per_cm3": 5.9}, "resistivity": {"method": "Calculated by the Kubo–Greenwood formula, in r²SCAN without spin, by our plane-wave PAW DFT code, at 500 eV on a shifted 3×3×3 mesh. The formula's delta function is broadened to a half-width of 0.1 eV at 1/e of its height. The cells' conductivities are averaged over the axes and then over the cells. The structure is VASP's relaxed one, with no thermal motion, so the temperature enters only by the Fermi function. Spin–orbit coupling, localisation beyond the cell, and a real sample's impurities, voids and surfaces are left out.", "known_error": "It narrowly missed our bar on 93 measured amorphous metals with under 40% of Mn, Fe and Co. It was about 10% low on average, and the root-mean-square error of the logarithm was 26% (32% among films), against 53% for one constant. By a split made afterwards, the 71 that are based on transition metals give 21% against 28%, with 83% of clearly different pairs in the right order, where our bar is 85%. All ten that measure over 300 µΩ cm came out at 0.4 to 0.7 of that. Only one of the 93 held nitrogen, and none was a boride or phosphide of an early transition metal.", "numerical_tests": "In tests on other cells, a 4×4×4 mesh moved seven resistivities by −2 to +7%. In PBEsol, 200 atoms moved three glasses' by about 1%, and raised a better conductor's by 19%. Our own sum on VASP's matrix elements agreed within 3% in three cells, in r²SCAN and PBEsol.", "cautions": ["Some of these results are doubtful; see the notes after them."], "at_300_k_microohm_cm": 161.0, "its_standard_error_over_the_cells": 1.0, "by_cell_microohm_cm": {"1": 158.0, "2": 163.0, "3": 162.0}, "at_other_broadenings_microohm_cm": {"0.05 eV": 166.0, "0.2 eV": 154.0, "0.4 eV": 146.0}, "notes_on_the_results": {"cautions": ["In cell 3, Bragg reflections are stronger than in most of our glasses, and such partial order can lower the resistivity.", "In cells 1 and 2, the program found no broadening at which the conductivity is level at 300 K.", "Among the checked alloys that were calculated at 100 to 200 µΩ cm, one constant did as well as this method (22%), so a small difference from another such alloy may not be real."]}}, "thermal_conductivity": {"method": "The electrons' part is from the same Kubo–Greenwood sums, in r²SCAN without spin, by our plane-wave PAW DFT code. The vibrations' part is by the harmonic theory of Allen and Feldman, in r²SCAN without spin, by our plane-wave PAW DFT code. That relaxed the atoms of cells 1 and 2 again, and found the force constants by perturbation theory, at 500 eV and Γ with the levels smeared by 0.2 eV. They were interpolated to 4×4×4 wavevectors, and the theory's delta function was given a standard deviation of 0.49 meV. The structure is frozen at every temperature. Anharmonicity and the long free paths of sound waves are left out.", "known_error": "It failed our check on 17 totals from laboratories, with a root-mean-square error of the logarithm of 44%, against 42% for a guess from one resistivity for all. Without one paper's three Fe–Sn films, whose values are indirect, those are 27 and 39%. By a split made afterwards, the seven non-magnetic ones, all bulk glasses of Zr or Pd, give 9 and 15%, but are too few to judge by. The electrons' part has the resistivity's error. In five non-magnetic glasses the vibrations' part was 0.4 to 0.8 of what the measured total leaves after the Wiedemann–Franz law. Only room temperature was compared.", "cautions": ["Some of these results are doubtful; see the notes after them."], "total_at_300_k_w_per_m_k": 5.29, "electrons_part_at_300_k_w_per_m_k": 4.62, "their_lorenz_number_v2_per_k2": 2.48e-08, "vibrations_part_at_300_k_w_per_m_k": 0.66, "total_by_temperature_w_per_m_k": {"100 K": 2.05, "150 K": 2.89, "200 K": 3.69, "250 K": 4.49, "300 K": 5.29, "400 K": 6.9, "500 K": 8.54, "600 K": 10.2}, "notes_on_the_results": {"cautions": ["In cell 2, some interpolated modes away from Γ are imaginary, and are left out."]}}, "thermopower": {"method": "The same Kubo–Greenwood sums, in r²SCAN without spin, by our plane-wave PAW DFT code.", "known_error": "It isn't converged in the mesh or the broadening, and halving or doubling that flipped its sign in about a third of 270 alloys. In three papers' nine glasses, eight of them based on Ca or Ga, its sign was right, and its root-mean-square error was 4 µV/K, against 6 for guessing zero. It didn't follow their changes with composition.", "at_300_k_microvolt_per_k": 2.3, "its_standard_error_over_the_cells": 1.0, "at_other_broadenings_microvolt_per_k": {"0.05 eV": 3.6, "0.2 eV": 1.7}}, "density_of_states": {"method": "Our sums over the same levels, in r²SCAN without spin, by our plane-wave PAW DFT code, each broadened by exp(−x²/s²) with s = 0.15 eV, and counting both spins.", "known_error": "It wasn't checked against measurements. A measured Sommerfeld coefficient is larger than the bare one, by the electrons' coupling to vibrations and spins.", "at_the_fermi_level_per_ev_and_atom": 1.2, "bare_sommerfeld_coefficient_mj_per_k2_and_mole_of_atoms": 2.9, "by_depth_below_the_fermi_level_per_ev_and_atom": {"0.5 eV": 1.5, "1 eV": 1.47, "1.5 eV": 1.15, "2 eV": 0.97, "2.5 eV": 1.14, "3 eV": 0.45, "3.5 eV": 0.29, "4 eV": 0.2, "4.5 eV": 0.09, "5 eV": 0.09, "5.5 eV": 0.07, "6 eV": 0.0, "6.5 eV": 0.0, "7 eV": 0.0, "7.5 eV": 0.0, "8 eV": 0.0}}, "thermodynamics": {"method": "Our harmonic sums over the modes of cells 1 and 2, in r²SCAN without spin, by our plane-wave PAW DFT code, at constant volume and with no part for electrons or spins.", "known_error": "They weren't checked against measurements. They leave out anharmonicity, expansion, the glass transition and the configurational entropy.", "heat_capacity_j_per_g_k": {"100 K": 0.229, "150 K": 0.278, "200 K": 0.3, "250 K": 0.311, "300 K": 0.318, "400 K": 0.325, "500 K": 0.328, "600 K": 0.329}, "vibrational_entropy_at_300_k_j_per_k_and_mole_of_atoms": 37.0, "zero_point_energy_mev_per_atom": 27.4}, "notes_on_the_results": {"remarks": ["3 of the 6 melts showed Bragg peaks at first, and ended amorphous only when cooled again, faster.", "3 of the 6 melts ended with crystallites or stacked layers, and are left out."]}, "run_times": ["r²SCAN ground state and Kubo–Greenwood sums in our DFT code, 3 runs (100 atoms): 420 to 472 s each on 16 vCPUs (AMD EPYC).", "r²SCAN relaxation, perturbation theory and Allen–Feldman sums in our DFT code, 2 runs (100 atoms): 3,606 to 4,155 s each on 16 vCPUs (AMD EPYC)."]}